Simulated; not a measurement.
{"formula": "RbKCaH4", "space_group": "I4mm", "property": "effective masses", "method": {"name": "r²SCAN without spin–orbit coupling or phonons, as the bare bands' conductivity masses, averaged over each edge's carriers at 300 K", "program": "The DFT code and BoltzTraP2 26.3.1", "known_error": "In our tests against HSE06 with spin–orbit coupling, r²SCAN's mean masses were 8% off for the electrons of 12 semiconductors and 13% off for the holes of nine, which were mostly too light."}, "notes": ["A carrier's mass is the harmonic mean over directions.", "The distance to the next band is the least at one k-point, among the states within 0.1 eV of the edge.", "Coordinates of k are in the reciprocal axes of the conventional cell.", "The remaining notes are on the crystal's structure and ground state.", "The gap in r²SCAN is typically 20 to 30% too narrow, by our tests."], "values": {"electron_mass_mₑ": 0.88, "electron_masses_by_direction_mₑ": {"in the ab plane": 0.6, "along c": 9.5}, "electron_density_of_states_mass_mₑ": 3.3, "effective_density_of_conduction_states_at_300_K_per_cm3": 1.5e+20, "conduction_bottom_at": "zone-boundary point k = (0.5, 0, 0.5)", "distance_to_the_next_conduction_band_eV": 0.95, "hole_mass_mₑ": 3.0, "hole_masses_by_direction_mₑ": {"in the ab plane": 3.2, "along c": 2.7}, "hole_density_of_states_mass_mₑ": 9.9, "effective_density_of_valence_states_at_300_K_per_cm3": 7.8e+20, "valence_top_at": "near k = (0.41, 0, 0)", "distance_to_the_next_valence_band_eV": 0.12}, "structure": {"cell": {"a": 4.441, "c": 14.479}, "sites": [["Rb", "2a", 0, 0, 0], ["K", "2a", 0, 0, 0.2956], ["Ca", "2a", 0, 0, 0.6496], ["H", "2a", 0, 0, 0.4892], ["H", "2a", 0, 0, 0.8066], ["H", "4b", 0, 0.5, 0.1521]], "relaxed_in": "r²SCAN", "starting_structure": "a calculated one from the Alexandria database"}, "ground_state": {"method": "r²SCAN", "program": "dft", "energy_above_hull_meV_per_atom": 18, "magnetic_order": "none"}, "run_times": {"this_property": ["r²SCAN single point with band energies, 2 runs (7 atoms, 75 k-points): 5 s (bands at 48 k-points) and 8 s (bands at 208 k-points) on 4 vCPUs (AMD EPYC).", "r²SCAN single point with band energies, 3 runs (7 atoms, 75 k-points): from 7 s (bands at 252 k-points) to 8 s (bands at 320 k-points) on 16 vCPUs (Intel Xeon), summing to 22 s.", "BoltzTraP2, band interpolation and Boltzmann transport (7 atoms, 3 bands, 476 irreducible k-points): 4 s on 4 vCPUs (AMD EPYC).", "Together these used 7.0 vCPU-minutes."]}}